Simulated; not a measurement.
{"formula": "CuPN2", "space_group": "I-42d", "property": "second-order optical susceptibility", "method": {"name": "r²SCAN perturbation theory to third order, for the electrons at low frequency with the ions held", "program": "The DFT code, with our own scripts for the figures over directions", "known_error": "In our tests on 17 crystals with gaps over 1.5 eV in r²SCAN, a main entry was typically 15% from the one measured with infrared light and at worst 3 times it, in NaNO₂, and small entries were far rougher."}, "notes": ["The response has local fields but no excitons, and keeps r²SCAN's own gap, which is about 2.2 eV on its k-mesh, though a mesh can miss the band edges.", "d is half of χ⁽²⁾, in Voigt's notation with x, y and z along a, b and c. Symmetry, and Kleinman's at low frequency, gives the entries that aren't listed, and all change sign in the inverted crystal.", "A powder's d is Kurtz and Perry's root mean square over orientations, which ignores phase matching. The largest d is a size, without its sign.", "Where copper's 3d shell is filled, it lies too high in r²SCAN, which tends to make the gap far too narrow, so the electrons' response may be several times too large.", "The remaining notes are on the crystal's structure and ground state.", "The gap in r²SCAN is typically 20 to 30% too narrow, by our tests."], "structure": {"cell": {"a": 4.461, "c": 7.692}, "sites": [["Cu", "4a", 0, 0, 0], ["P", "4b", 0, 0, 0.5], ["N", "8d", 0.3341, 0.25, 0.125]], "relaxed_in": "r²SCAN", "starting_structure": "a calculated one from the Materials Project"}, "values": {"powder_d_pm_per_V": 4.74, "largest_d_with_pump_and_harmonic_polarised_alike_pm_per_V": 6.47, "light_polarised_for_that_d": "at θ = 55° from z and φ = 45° from x", "d_pm_per_V": {"d14": 5.61}, "refractive_indices_for_light_polarised": {"across c": 2.474, "along c": 2.445}, "miller_ratio_pm_per_V": 0.036}, "ground_state": {"method": "r²SCAN", "program": "dft", "energy_above_hull_meV_per_atom": 16, "magnetic_order": "none"}, "notes_on_the_results": {"notes": ["Miller's ratio is the powder's d over the cube of the mean linear susceptibility. The run bounds its own numerical error at 0.10 pm/V in an entry of d."]}, "run_times": {"this_property": ["r²SCAN DFPT Raman tensors and χ⁽²⁾ with their ground state (8 atoms, 5×5×5 k-mesh, 6×6×6 k-mesh for the field's response in a reduced basis): 4.5 min on 16 vCPUs (AMD EPYC)."]}}